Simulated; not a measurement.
{"material": "amorphous Ta₅₈Y₃₁Hf₁₁ oxide", "nominal_atomic_percent": {"Hf": 3.51, "O": 68.1, "Ta": 18.5, "Y": 9.89}, "how_its_cells_were_made": "The learned potential PET-MAD-S 1.6 cooled 6 melts of about 99 atoms (starting temperature 4000 to 4500 K) at 89 to 99 K/ps, with its pressure corrected to DFT's, to 45% of their starting temperature, and then to 300 K in a few ps. VASP, in r²SCAN+rVV10 without spin, then relaxed each glass's atoms and volume at 0 K. Springs kept the hot anions from pairing. So fast a quench leaves more disorder than a real glass has, and the composition may really crystallise or unmix.", "cell": "Number 2 of 6. One cell's values scatter about the glass's.", "atoms_in_the_cell": {"Hf": 3, "O": 66, "Ta": 18, "Y": 10}, "structure": {"method": "A learned potential's quench, last relaxed in r²SCAN+rVV10 by our DFT code.", "cubic_cell_side_angstrom": 10.98, "positions_angstrom": {"Hf": [[6.5, 4.35, 4.99], [1.55, 9.98, 1.92], [10.04, 8.3, 10.43]], "O": [[9.57, 3.91, 7.08], [9.52, 1.58, 0.16], [10.88, 6.58, 10.93], [1.78, 7.14, 5.96], [4.66, 0.49, 8.62], [5.94, 9.43, 3.33], [7.17, 2.44, 1.36], [9.26, 6.04, 8.6], [4.75, 1.49, 2.45], [7.17, 5.47, 6.67], [1.2, 3.96, 6.43], [2.28, 1.89, 9.87], [9.2, 4.5, 1.16], [0.41, 5.88, 3.71], [10.65, 10.93, 8.18], [1.61, 3.09, 3.96], [3.23, 9.28, 1.09], [4.57, 10.31, 6.2], [2.94, 1.44, 5.02], [2.52, 6.37, 1.78], [8.25, 3.89, 9.62], [6.12, 6.87, 2.13], [7.95, 0.41, 8.79], [6.18, 9.21, 8.35], [9.55, 8.28, 3.72], [7.17, 7.86, 5.05], [2.29, 9.89, 7.38], [6.54, 0.11, 0.03], [10.59, 10.65, 2.44], [9.21, 9.47, 6.54], [4.99, 2.25, 10.87], [7.74, 0.12, 2.68], [0.23, 8.09, 8.67], [5.32, 5.98, 4.82], [8.2, 6.73, 10.95], [9.88, 1.32, 5.93], [3.45, 8.94, 9.47], [3.07, 10.78, 3.16], [10.18, 6.96, 6.16], [8.83, 9.76, 0.34], [3.47, 2.43, 7.32], [8.55, 4.37, 4.18], [0.9, 4.04, 1.49], [6.18, 8.58, 0.06], [0.02, 4.23, 9.66], [2.93, 5.08, 4.53], [3.5, 3.62, 2.24], [0.64, 9.18, 0.28], [7.34, 2.92, 6.15], [6.26, 2.78, 8.33], [3.76, 5.02, 6.91], [5.92, 4.73, 0.56], [1.38, 8.61, 3.36], [4.86, 3.2, 5.2], [0.53, 9.42, 5.52], [4.01, 4.17, 9.35], [1.7, 1.22, 1.67], [9.54, 2.2, 2.93], [2.3, 6.29, 8.94], [7.34, 0.2, 6.0], [4.29, 7.49, 7.3], [6.38, 3.91, 3.04], [6.18, 6.18, 9.11], [8.61, 8.69, 9.03], [4.3, 6.63, 10.61], [3.96, 8.03, 4.46]], "Ta": [[9.56, 5.24, 10.36], [1.84, 5.01, 2.73], [5.78, 7.62, 3.8], [3.9, 2.27, 9.2], [3.53, 6.57, 5.72], [2.89, 1.76, 3.05], [0.47, 9.47, 7.42], [7.83, 4.04, 7.7], [8.9, 0.26, 7.09], [6.26, 6.58, 0.06], [9.15, 0.31, 1.54], [0.06, 7.64, 4.5], [4.15, 5.95, 8.76], [7.21, 9.71, 9.88], [8.35, 3.52, 2.47], [2.87, 3.39, 5.71], [5.28, 3.24, 1.53], [4.3, 9.62, 8.04]], "Y": [[5.51, 1.42, 6.51], [10.38, 3.22, 5.1], [0.56, 2.53, 0.04], [2.3, 7.58, 10.87], [5.07, 10.34, 1.57], [8.03, 9.79, 4.37], [2.75, 9.89, 5.08], [7.24, 2.02, 10.17], [0.4, 5.68, 7.71], [8.2, 7.45, 7.16]]}}, "density": {"method": "The volume that VASP's r²SCAN+rVV10 gave after the learned potential's quench.", "known_error": "It was 4% from the measured density (root mean square) in 45 oxide glasses and dense films.", "g_per_cm3": 7.2}, "thermal_conductivity": {"method": "Calculated by the harmonic theory of Allen and Feldman, in r²SCAN+rVV10 without spin, by our plane-wave PAW DFT code. That relaxed the cell's atoms again at its volume, to 0.003 eV/Å, and found its force constants by perturbation theory, at 500 eV and Γ. They were interpolated to 4×4×4 wavevectors, with the long-ranged forces of the Born charges. A mode's diffusivity sums its couplings to the others by the heat flux, and we gave that sum's delta function a Gaussian's standard deviation of 1.1 meV, which is four spacings of the lower half of the modes. The modes have Bose–Einstein statistics, and the structure is frozen at every temperature. Anharmonicity, the long free paths of sound waves, any electrons' heat and a film's interfaces are left out.", "known_error": "It usually reads low, and it failed its check on films. For about 55 bulk oxide glasses at room temperature, it gave a median 0.8 of the measured value, and 0.65 to 1.1 for eight in ten. About a quarter of those were measured as diffusivities, which we multiplied by our own heat capacities. For 19 oxide and nitride films the median was 0.8 too, but that range was 0.5 to 1.6, and it predicted the changes between one laboratory's films no better than assuming none. In–Zn and In–Ga–Zn oxides read 0.45 to 0.75, and no oxide of Hf or Zr could be checked. Other temperatures are nearly unchecked, and the cold values can be much lower still, as Si₃N₄'s was at 100 K.", "cautions": ["Some of these results are doubtful; see the notes after them."], "at_300_k_w_per_m_k": 0.757, "along_x_y_and_z_at_300_k_w_per_m_k": [0.734, 0.774, 0.763], "by_temperature_w_per_m_k": {"100 K": 0.403, "150 K": 0.539, "200 K": 0.637, "250 K": 0.706, "300 K": 0.757, "400 K": 0.821, "500 K": 0.857, "600 K": 0.879}, "notes_on_the_results": {"cautions": ["In this cell, some interpolated modes away from Γ are imaginary, and are left out.", "In this cell, halving or doubling the Gaussian changes the value at 100 K by 11%."]}}, "dielectric_response": {"method": "Perturbation theory in r²SCAN+rVV10 by our DFT code, on a shifted 2×2×2 mesh, with the ions' part from the harmonic modes at Γ. One soft mode can dominate that part in a cell.", "known_error": "These weren't themselves checked against measurements. In 356 oxide cells both constants were a median 2% above those of a method in VASP, whose static constant erred by about 25% against measured oxides. That one was 1.6 to 1.8 times too high for five of nine films with much La or Zr, and only 0.4 to 0.6 of the four highest measured constants, those of Nb₂O₅, SrTa₂O₆, LaLuO₃ and a bismuth borate.", "electronic_dielectric_constant": 4.12, "static_dielectric_constant": 22.1, "mean_born_charges_e": {"Hf": 5.08, "O": -2.41, "Ta": 5.72, "Y": 4.08}}, "run_times": ["r²SCAN+rVV10 relaxation, perturbation theory with a field and Allen–Feldman sums in our DFT code (97 atoms): 745 s on 16 vCPUs (AMD EPYC)."]}